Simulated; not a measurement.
{"formula": "NH4(HF)4F", "space_group": "I4_1/a", "property": "spin–orbit splittings at the band edges", "method": {"name": "r²SCAN with spin–orbit coupling", "program": "dft", "known_error": "In our tests on 11 semiconductors with no atom heavier than tellurium, r²SCAN's split-off energies were typically 5% under the measured ones (in Carrier and Wei, arXiv:cond-mat/0403409), while its gaps are usually too narrow, and its spin splittings have had only one test against measurement (Sakano et al., arXiv:1205.3005)."}, "notes": ["The bands, and so the gap, were made self-consistent with spin–orbit coupling, with no atom moved.", "The crystal has an inversion, which with time reversal keeps every level twofold, so no band's spins are split.", "Coordinates of k are in the reciprocal axes of the conventional cell.", "The remaining notes are on the crystal's structure and ground state.", "In a crystal of molecules, the gap in r²SCAN+rVV10 was typically 35 to 45% narrower than by G₀W₀ in our tests."], "structure": {"origin_choice": 2, "cell": {"a": 6.221, "c": 13.113}, "sites": [["N", "4a", 0, 0.25, 0.125], ["H", "16f", 0.0973, 0.1566, 0.1697], ["H", "16f", 0.1265, 0.1097, 0.6912], ["F", "4b", 0, 0.25, 0.625], ["F", "16f", 0.2091, 0.0144, 0.735]], "relaxed_in": "r²SCAN+rVV10", "starting_structure": "a measured one from the Crystallography Open Database"}, "values": {"r²SCAN_gap_without_the_coupling_eV": 8.34, "r²SCAN_gap_with_the_coupling_eV": 8.34, "valence_top_at": "near k = (0, 0, 0.83)", "conduction_bottom_at": "Γ", "valence_spin_splitting_meV": 0, "valence_spin_splitting_coefficient_α_eV_Å": 0, "conduction_spin_splitting_meV": 0, "conduction_spin_splitting_coefficient_α_eV_Å": 0}, "ground_state": {"method": "r²SCAN+rVV10", "program": "dft", "energy_above_hull_meV_per_atom": 3, "magnetic_order": "none"}, "notes_on_the_results": {"notes": ["Without the coupling, neither edge is a threefold level that lies clear of the other bands, so no split-off energy is given.", "The remaining notes are on the crystal's structure and ground state.", "Its volume ends 9% smaller than in the measured structure from which it began. The calculation leaves out thermal and zero-point expansion."]}, "run_times": {"this_property": ["r²SCAN single point (28 atoms, 36 k-points): 6 s on 4 vCPUs (AMD EPYC).", "r²SCAN single point (28 atoms, 144 k-points): 14 s on 16 vCPUs (Intel Xeon).", "r²SCAN single point with band energies (28 atoms, 36 k-points, bands at 49 k-points): 7 s on 16 vCPUs (AMD EPYC).", "r²SCAN single point with band energies (28 atoms, 36 k-points, bands at 6 k-points): 7 s on 4 vCPUs (AMD EPYC).", "r²SCAN+SOC single point with band energies (28 atoms, 36 k-points, with a search for the band edges over many further k-points): 8 s on 16 vCPUs (AMD EPYC).", "Together these used 8.6 vCPU-minutes."]}}